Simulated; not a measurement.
{"formula": "KY(TeO3)2", "space_group": "Pnma", "property": "an insulator's quasiparticle gap, as photoemission measures it", "method": {"name": "G₀W₀, starting from the crystal as relaxed in r²SCAN", "program": "dft", "settings": {"start": "PBE"}, "as_run": ["G₀W₀ from PBE, by the DFT code, on the structure that r²SCAN relaxed in the DFT code, with the screening's full dependence on frequency and without spin–orbit coupling or phonons."], "by_quantity": ["band gap, least direct gap: G₀W₀ from PBE"], "in_general": "One step of many-body perturbation theory corrects a starting functional's band edges for screened exchange and correlation. Excitons, phonons and spin–orbit coupling, which usually lower absorption edges, are left out. Started from r²SCAN it averaged 0.1 eV above 24 simple solids' measured gaps, and started from HSE06 0.3, scattering by 0.2. From r²SCAN, shallow filled d levels left gaps too narrow, by 1.4 eV in CuCl and 0.5 in ZnO, probably partly because our basis is incomplete. The DFT code calculates the quasiparticle levels. Our own scripts extrapolate them in plane waves and k-points, interpolate the corrections onto the crystal's denser bands, and for heavy atoms may estimate spin–orbit coupling from its effect in r²SCAN.", "caveats": ["One step of GW depends on its start. From PBE it usually leaves gaps too narrow, most with shallow filled d levels, or where it more than doubles PBE's gap."]}, "notes": ["G₀W₀ from PBE, by the DFT code, on the structure that r²SCAN relaxed in the DFT code, with the screening's full dependence on frequency and without spin–orbit coupling or phonons."], "structure": {"cell": {"a": 13.617, "b": 6.013, "c": 8.601}, "sites": [["K", "4c", 0.1277, 0.25, 0.002], ["Y", "4c", 0.4086, 0.25, 0.7882], ["Te", "4c", 0.1975, 0.25, 0.5055], ["Te", "4c", 0.4205, 0.25, 0.2205], ["O", "4c", 0.3318, 0.25, 0.5534], ["O", "4c", 0.4791, 0.25, 0.0242], ["O", "8d", 0.0099, 0.5135, 0.8065], ["O", "8d", 0.2012, 0.0106, 0.368]], "relaxed_in": "r²SCAN", "starting_structure": "a measured one from the Crystallography Open Database"}, "values": {"band_gap_by_G₀W₀_from_PBE_in_eV": 5.06, "least_direct_gap_by_G₀W₀_from_PBE_in_eV": 5.06, "excess_of_the_least_direct_gap_over_the_band_gap_by_G₀W₀_from_PBE_in_eV": 0}, "notes_on_the_results": {"notes": ["Band gap by G₀W₀: 5.06 eV, direct, at Γ.", "In PBE, G₀W₀'s two edge states lie 3.12 eV apart. With bare exact exchange in place of PBE's exchange and correlation they would lie 10.8 eV apart, so screening takes back 5.8 eV. The quasiparticles' weights Z are 0.77 at the top and 0.81 at the bottom.", "Convergence: 8 k-points, with the screening and the empty bands cut off at 100 eV, give an unconverged 4.73 eV. Extrapolating the mesh, from 4 and 8 points, changes that by 0.00 eV. Extrapolating the basis, by runs with harder PAW files and cutoffs of up to 260 eV on a coarser mesh, and by a remainder that is fitted to higher cutoffs in small cells, changes it by +0.34 eV. The numerical error is about ±0.07 eV, mostly from the basis.", "Spin–orbit coupling changes r²SCAN's gap by under 0.02 eV."], "on_the_method": {"caveats": ["The numerical error is about ±0.07 eV, mostly from the basis."], "uncertainty_of_the_calculation": {"band gap": "0.07 eV"}}}, "run_times": {"this_calculation": ["G₀W₀@PBE quasiparticle energies with their ground state, 2 runs (40 atoms): 6.2 min (4 k-points, 1,775 bands, 100 eV screening cutoff) and 6.9 min (2 k-points, 1,897 bands, 105 eV screening cutoff) on 16 vCPUs (AMD EPYC).", "G₀W₀@PBE quasiparticle energies with their ground state, 3 runs (40 atoms): from 12 min (2 k-points, 3,565 bands, 165 eV screening cutoff) to 52 min (2 k-points, 6,880 bands, 260 eV screening cutoff) on 60 vCPUs (AMD EPYC), summing to 89 min.", "G₀W₀@PBE quasiparticle energies with their ground state (40 atoms, 2 k-points, 1,775 bands, 100 eV screening cutoff): 11 min on 4 vCPUs (AMD EPYC).", "r²SCAN single point with band energies (40 atoms, 18 k-points, bands at 2 k-points): 25 s on 4 vCPUs (AMD EPYC).", "r²SCAN+SOC single point with band energies (40 atoms, 18 k-points, with a search for the band edges over many further k-points): 50 s on 16 vCPUs (AMD EPYC).", "Together these used 93 vCPU-hours."]}}